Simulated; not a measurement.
{"subject": "Diffusion of one Au adatom on Rh(111) under 3% of biaxial tension", "series": ["Adatoms on Rh(111) under 3% of biaxial tension, in which the adatom changes", "Au adatoms on Rh(111), under strain, in which the biaxial strain changes"], "substrate": "The cell has Rh₆₄ and one adatom, in 11.01 × 11.01 Å at 60°, and is 22.1 Å high. It was cut from the fcc crystal (a = 3.780 Å in PBEsol), with close-packed rows along x, and its lowest 32 atoms are held. The clean slab was relaxed in each semilocal method, also from one random shake, which found nothing lower by over 0.02 eV. No other reconstruction was tried, whatever the real face does.", "method": {"PBEsol": "Plane-wave PAW in the DFT code, with a cutoff of 420 eV (the middle of a smooth one), 3 × 3 k-points centred on Γ, Gaussian smearing of 0.15 eV extrapolated to zero, and a dipole correction. Sites and saddles were run without spin, unless a test of each found a lower magnetic state. Each site and saddle is converged to 0.03 eV/Å on DFT's own forces, and each saddle's DFT curvature along its path is negative or nearly zero, unless a doubt says otherwise. Forces had an SCF tolerance of 1e-6 eV an atom, which is looser than the default. Each energy had the default, and the program's search for lower electronic states. In a magnetic slab that search keeps the order of the slab's moments.", "r²SCAN+rVV10": "Converged in the same way at its own lattice constant (+0.2%), with a cutoff of 450 eV. Its points began at PBEsol's, and it had no search of its own for other sites or paths.", "RPBE": "Converged in the same way at its own lattice constant (+1.9%), with a cutoff of 420 eV. Its points began at PBEsol's, and it had no search of its own for other sites or paths.", "search": "The learned potential PET-MAD-S v1.6.0, corrected to this case's 9 PBEsol points, proposed the structures. From 6 unlike places it found 2 sites and traced 2 paths between sites, and 4 exchanges with one surface atom, of which DFT followed the lowest if it came within about 0.6 eV of the hops. Every energy here is DFT's, but which sites a saddle joins, and the stability of each point in other directions, rest on that corrected potential. An exchange that DFT didn't follow can still end far below the adatom's lowest site.", "left_out": "The energies have no zero-point or thermal part, and no spin–orbit coupling. The cell is neutral, and the surface has no defects but those named."}, "known_errors": ["No measurement on a strained, capped, alloyed or partly covered metal was compared. Against 87 measured barriers on flat faces, mostly of metals, r²SCAN+rVV10's median error is 26% (0.08 eV), more often too high than too low, which misses our mark of 20%. Between cases that share an adatom or a substrate and differ by over 0.1 eV, it has the right order in 169 of 186 pairs, with a mean error of 47% of the mean difference. The measurements have errors too, and those of different laboratories sometimes differ severalfold. On the 67 that all three have, the median errors are 25% in r²SCAN+rVV10, 26% in PBEsol and 19% in RPBE.", "Against 26 measured adsorption energies of metal atoms, nearly all on metals, r²SCAN+rVV10's median error is 26% (0.53 eV; always guessing the measured median gives 15%), and it binds too strongly in 21. That misses our mark of 10%.", "A harder search from other starts, begun on another potential, was made for 24 random cases of this sort. It changed none of 31 barriers by over 0.03 eV, and 2 more had a value in only one of the searches. Rearranged structures are only met by chance, and it met one over 0.1 eV below the usual search's lowest in 1 of those cases. In one its lowest site was 1.6 eV (20%) higher.", "In 15 random cases on flat metals, two more layers with a finer k-mesh and more vacuum changed barriers by a mean of 0.01 eV (2% of their mean size) and at most 0.03 eV, and adsorption energies by a mean of 0.04 eV (1% or less of their mean size) and at most 0.14 eV. In 1 case the larger cell gave no barrier. In one more the two cells' lowest sites were unlike structures, 2.8 eV apart.", "In 11 random cases on flat metals, a wider cell changed barriers by a mean of 0.01 eV (3% of their mean size) and at most 0.07 eV, and adsorption energies by a mean of 0.04 eV (1% of their mean size) and at most 0.11 eV. In one more the two cells' lowest sites were unlike structures, 1.1 eV apart."], "meanings": "An adsorption energy is from the clean slab and the free atom, and is negative where the atom binds. A barrier for hopping is the highest saddle on the lowest route that was found from the adatom's lowest site to a copy of it, less that site's energy. A structure counts as rearranged, and not as a site, if an atom of the slab has left its place, or if the adatom lies over 2 Å below where it would touch the slab from above (by covalent radii).", "doubts": ["Some of these results are doubtful; see the notes after them."], "energies_eV": {"barrier for hopping, in the easiest direction": {"PBEsol": 0.147, "r²SCAN+rVV10": 0.139, "RPBE": 0.115}, "adsorption energy": {"PBEsol": -3.448, "r²SCAN+rVV10": -3.505, "RPBE": -2.503}}, "agreement_between_methods": ["The barrier for hopping spans 0.032 eV among these 3 methods, or 24% of their mean size.", "The adsorption energy spans 1.002 eV among these 3 methods, or 32% of their mean size.", "They agree on the sign of each energy that more than one of them gives."], "rates_per_second": {"about": "At 25, 100, 250 and 400 °C, for crossing one copy of that saddle from the site that its barrier counts from, by transition-state theory with no tunnelling or recrossing. Every method takes PBEsol's prefactors, which treat the adatom alone, on a held slab, as a quantum harmonic oscillator. The prefactors haven't been checked against measurements, and an error of 0.1 eV in a barrier changes a rate 49-fold at 25 °C and 5.6-fold at 400 °C.", "hopping, in the easiest direction": {"prefactor": "1.2e12, 1.2e12, 1.2e12, 1.2e12 (from vibrations of 1.6, 1.6 and 3.6 THz at the site, and 2.1 and 3.6 THz across the saddle)", "note": "The barrier is under 3 kT from 250 °C in RPBE, and from 400 °C in PBEsol and r²SCAN+rVV10. The motion is then no longer by separate hops, and the rate is only a scale.", "PBEsol": "3.9e9, 1.2e10, 4.5e10, 9.4e10", "r²SCAN+rVV10": "5.3e9, 1.6e10, 5.4e10, 1.1e11", "RPBE": "1.3e10, 3.3e10, 9.2e10, 1.6e11", "fastest_over_slowest": "3.5, 2.7, 2, 1.7"}}, "routes_in_PBEsol": {"barrier for hopping, in the easiest direction": "Routes of this height span the whole plane. On the corrected potential one of them has 2 moves, of 1.6 and 1.6 Å, and advances by (2.8, 0.0) Å."}, "sites_and_saddles_in_PBEsol": {"lowest site": {"place": "an fcc hollow (above no atom of the second layer)", "nearest_neighbours_A": "3 Rh at 2.65", "height_over_the_clean_slab's_outermost_atom_A": 2.09, "most_displaced_atom_of_the_slab": "Rh, by 0.05 Å", "adatom's_Bader_charge_e": -0.17, "adatom's_Hirshfeld_moment_muB": 0.0, "change_in_the_work_function_eV": -0.18, "atoms_around_the_adatom_A": "Au 0.00 0.00 0.00; Rh 0.00 1.64 -2.08; Rh 1.42 -0.82 -2.08; Rh -1.42 -0.82 -2.08; Rh 2.76 1.59 -2.08; Rh -2.76 1.59 -2.08; Rh 0.00 -3.19 -2.08"}, "saddle of the hop": {"energy_over_the_lowest_site_eV": 0.147, "place": "a bridge", "nearest_neighbours_A": "2 Rh at 2.58, 1 Rh at 3.09", "height_over_the_clean_slab's_outermost_atom_A": 2.11, "most_displaced_atom_of_the_slab": "Rh, by 0.09 Å", "adatom's_Bader_charge_e": -0.17, "adatom's_Hirshfeld_moment_muB": 0.0, "change_in_the_work_function_eV": -0.17, "adatom's_rough_share_of_the_motion_along_the_path": 0.98, "atoms_around_the_adatom_A": "Au 0.00 0.00 0.00; Rh -0.78 1.24 -2.12; Rh 0.68 -1.30 -2.12; Rh 1.99 1.15 -2.07; Rh -2.10 -1.21 -2.08; Rh 0.64 3.57 -2.11; Rh 3.41 -1.23 -2.11"}, "other site 1": {"energy_over_the_lowest_site_eV": 0.058, "place": "an hcp hollow (above an atom of the second layer)", "nearest_neighbours_A": "3 Rh at 2.65", "height_over_the_clean_slab's_outermost_atom_A": 2.1, "most_displaced_atom_of_the_slab": "Rh, by 0.05 Å", "adatom's_Bader_charge_e": -0.17, "adatom's_Hirshfeld_moment_muB": 0.0, "change_in_the_work_function_eV": -0.18, "atoms_around_the_adatom_A": "Au 0.00 0.00 0.00; Rh 1.41 0.82 -2.09; Rh 0.00 -1.63 -2.09; Rh -1.42 0.82 -2.09; Rh 2.76 -1.60 -2.10; Rh 0.00 3.19 -2.10; Rh -2.77 -1.60 -2.10"}}, "clean_surface": {"work_function_eV": {"PBEsol": 5.21, "r²SCAN+rVV10": 5.06, "RPBE": 4.87}, "top_layer's_d_band_centre_from_the_Fermi_level_eV": {"PBEsol": {"Rh": -1.69}}, "largest_Hirshfeld_moment_of_an_atom_muB": {"PBEsol": 0.0, "r²SCAN+rVV10": 0.75, "RPBE": 0.0}}, "free_atom": {"moment_muB": {"PBEsol": 1.0, "r²SCAN+rVV10": 1.0, "RPBE": 1.0}}, "notes_on_the_results": {"doubts": ["For the other site 1, the program warned in RPBE that it couldn't rule out a lower magnetic state.", "The clean slab is magnetic in r²SCAN+rVV10 (up to 0.75 μB on an atom), but not in PBEsol and RPBE. That magnetism may be an error of the functional, which its values then carry."]}, "run_times": ["r²SCAN+rVV10 relaxation of a bulk metal in the DFT code (1 atoms): 9 s on 8 vCPUs (AMD EPYC).", "r²SCAN+rVV10 relaxation of a clean slab (64 atoms): 1,009 s on 16 vCPUs (AMD EPYC).", "PBEsol relaxation of a bulk metal in the DFT code (1 atoms): 8 s on 8 vCPUs (AMD EPYC).", "PBEsol relaxation of a clean slab, 2 runs (64 atoms): 43 to 320 s each on 16 vCPUs (AMD EPYC).", "search for sites and paths on the learned potential PET-MAD-S v1.6.0 (65 atoms): 154 s on 8 vCPUs (Intel Xeon).", "PBEsol single points that steer the search in the DFT code, 2 runs (65 atoms): 11 to 18 s each on one H100.", "search for sites and paths on the learned potential PET-MAD-S v1.6.0, corrected to the DFT points so far, 3 runs (65 atoms): 110 to 300 s each on 8 vCPUs (AMD EPYC, Intel Xeon).", "PBEsol points that settle a minimum, and its search for lower states, in the DFT code, 2 runs (65 atoms): 31 s each on one H100.", "PBEsol points that settle a saddle, and its search for lower states, in the DFT code (65 atoms): 32 s on one H100.", "PBEsol single point of a clean slab, with the search for lower states, in the DFT code (64 atoms): 459 s on 16 vCPUs (Intel Xeon).", "PBEsol states of a free atom in the DFT code (1 atoms): 10 s on 8 vCPUs (AMD EPYC).", "PBEsol single points for the adatom's vibrations in the DFT code, 2 runs (65 atoms): 21 to 22 s each on one H100.", "r²SCAN+rVV10 single point of a clean slab, with the search for lower states, in the DFT code (64 atoms): 420 s on 16 vCPUs (Intel Xeon).", "r²SCAN+rVV10 states of a free atom in the DFT code (1 atoms): 21 s on 8 vCPUs (AMD EPYC).", "r²SCAN+rVV10 points that settle a minimum, and its search for lower states, in the DFT code, 2 runs (65 atoms): 31 s each on one H100.", "r²SCAN+rVV10 points that settle a saddle, and its search for lower states, in the DFT code (65 atoms): 46 s on one H100.", "RPBE relaxation of a bulk metal in the DFT code (1 atoms): 8 s on 8 vCPUs (AMD EPYC).", "RPBE relaxation of a clean slab, 2 runs (64 atoms): 197 to 664 s each on 16 vCPUs (AMD EPYC, Intel Xeon).", "RPBE single point of a clean slab, with the search for lower states, in the DFT code (64 atoms): 1,403 s on 16 vCPUs (Intel Xeon).", "RPBE states of a free atom in the DFT code (1 atoms): 9 s on 8 vCPUs (AMD EPYC).", "RPBE points that settle a minimum, and its search for lower states, in the DFT code, 2 runs (65 atoms): 51 to 56 s each on one H100.", "RPBE points that settle a saddle, and its search for lower states, in the DFT code (65 atoms): 47 s on one H100."]}